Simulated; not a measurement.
{"step": "Ti(CH3)Cl3* → TiCl3* + CH3*", "covered_by": "Si*, 12 in the cell, or 8.8 a nm²", "face": "C54-TiSi₂(111)", "about": "Part of a network of reactions for the thermal atomic layer deposition of TiSi2 on itself. The slab was cut from the crystal at rev-vdW-DF2's lattice (a = 4.805, b = 8.267, c = 8.541 Å), and is 6.9 Å thick, with its lowest 42% of atoms held and Si outermost. In rev-vdW-DF2 it had the lowest surface energy of 26 endings of 9 low-index faces that aren't polar, each in its smallest cell, at chemical potentials midway between those of the film's equilibria with its two neighbouring solids. In rev-vdW-DF2's tests of this slab with Cl, CO and an adatom, a finer k-mesh than the energies' moved an energy of adsorption by up to 0.01 eV (1.1%), a wider cell (where the site was the same) by 0.006 eV (0.5%), and more held layers by 0.04 eV (3.5%), where the percentages are of those energies' mean size. The film is taken to be this form of the crystal, though it may grow in another, or be amorphous.", "method": "Plane-wave PAW DFT in our DFT code. rev-vdW-DF2 made the structures and vibrations, from starts that learned potentials proposed, and r²SCAN+rVV10, optB88-vdW and RPBE are single points on those structures. optB88-vdW is close kin to rev-vdW-DF2, so their agreement shows little. RPBE has no dispersion, so it binds large fragments too weakly, to the slab and to each other. A star marks what is adsorbed. Energies are electronic, with no zero-point energy unless they say so. PET-MAD ran with D3 dispersion. The slab is Ti24Si48, with its lowest 30 atoms held, in a cell of 1.36 nm² by 27.5 Å, with a dipole correction. Its k-mesh is 2×2 shifted for structures and 3×3 for energies, which are extrapolated from a Gaussian smearing of 0.2 eV. Each energy had a search for lower electronic states. rev-vdW-DF2's also tested for a magnet, and the other methods have spin only where it found one. In a bond or a structure the slab's atoms are marked (s) and the layer's (l), and z is from the slab's highest atom under the layer alone. Atoms count as bonded within 1.22 times the sum of their covalent radii plus 0.1 Å, and hollows of different stacking aren't told apart. Wavenumbers are with the slab held still, so by the reduced mass the stretch of a bond to one of its atoms is too low, by up to about half where that atom is much the lighter. The layer is held still too, so the stretch of a heavy atom's bond to one of its light atoms can be several times too low. The layer serves as the surface. Its atoms stay near their places in the lowest arrangement found in which all touch the slab, and none of the slab's moves by over about 1.8 Å. Each energy is taken against that layer alone. Whatever the equation names is added to the whole layer. Whether such a layer would form, or last at a process's temperature, isn't tested here. Each reactant and product is at its lowest found, in a cell of its own with the whole layer.", "the_layer_alone_in_rev-vdW-DF2": {"copies_by_their_bonds": {"Si to 4 Si and 2 Ti": 6, "Si to 2 Si and 1 Ti": 6}, "contacts_of_bonding_length_between_copies": {"Si–Si": 12}, "it_rebuilds_the_face": "It moves atoms of the slab by up to about 1.2 Å."}, "search": "The learned potential PET-MAD began 18 scans and 40 guesses with the bonds half made, and refined the lowest. DFT tried 2 of its lowest paths, and a lower one may exist. Moves between sites are taken to be faster than the step.", "known_errors": ["Against 15 barriers of small molecules on Ru, Rh, Ir and NiAl, derived from measurements (three are those of functionals that match molecular beams, one of them RPBE), the mean absolute error was 0.41 eV (46% of the mean size) in rev-vdW-DF2, 0.50 (55%) in r²SCAN+rVV10, 0.35 (39%) in optB88-vdW and 0.16 (18%) in RPBE. On average rev-vdW-DF2 put the 7 from the gas 0.56 eV (77%) too low, the 5 splittings on the surface 0.29 eV (31%) too low and the 3 recombinations 0.28 eV (22%) too high. In rev-vdW-DF2, 29 differences between them of over 0.2 eV (0.87 on average) were 58% off, and 86% had the right sign. So rev-vdW-DF2 missed our pass mark (0.2 eV and 25%, with differences under 50% off and 85% right in sign). RPBE met it. Trends between faces are barely tested. No measured case had a halogen, a precursor or a large ligand, or was on Mo or a silicide.", "In all 26 whole reactions that were checked against tabulated enthalpies (of metal halides, carbonyls and RuO₄), all four methods put the way from the gaseous precursor to the film too far uphill, by a mean 1.6 to 1.9 eV a molecule (47% to 57% of the mean size). Their spread doesn't show this error, and how it's shared among the steps is unknown.", "That check is of clean faces. Among spectators only two values were checked, water's binding among O on Ru and CO's barrier to burning among O on Rh (with 0.44 of a layer, against the measured 0.5), and the mean absolute error was 0.18 eV (20% of the mean size) in rev-vdW-DF2, 0.33 (37%) in r²SCAN+rVV10, 0.18 (21%) in optB88-vdW and 0.27 (30%) in RPBE. These are too few for a pass.", "A lower arrangement may exist. A fragment that is no step's reactant has seldom had such a start.", "Of 161 random states and tops on covered faces, a search twice as long from another seed found one lower by over 0.1 eV for 29 (18%), by 1.12 eV at most, and only a higher one for 25. It found one for 1 of the 2 that had none.", "In 14 random cases with no spin in the narrower cells, VASP's r²SCAN+rVV10 gave the saddles' heights over their two ends within 0.008 eV of this program's on average (1.0% of their mean size), and 0.04 eV at worst."], "outcome": "The top is a saddle that was converged on DFT's forces, with a negative curvature along its mode. DFT relaxations from its two sides gave the structures before and after it. Those could stop at 0.05 eV/Å, so either may be a shelf and no true minimum.", "top_above_the_reactants_eV": {"covered": {"rev-vdW-DF2": 0.21, "r²SCAN+rVV10": 0.24, "optB88-vdW": 0.27, "RPBE": 0.32, "range": "0.11 eV, 42% of their mean size (0.06 eV without RPBE)"}, "clean": {"rev-vdW-DF2": 0.16, "r²SCAN+rVV10": 0.15, "optB88-vdW": 0.2, "RPBE": 0.42}}, "top_above_the_free_molecule_eV": {"covered": {"rev-vdW-DF2": -0.27, "r²SCAN+rVV10": -0.25, "optB88-vdW": -0.34, "RPBE": 0.89, "range": "1.23 eV, 281% of their mean size (0.09 eV without RPBE)", "signs": "differ, but only by RPBE's"}, "clean": {"rev-vdW-DF2": -0.95, "r²SCAN+rVV10": -0.93, "optB88-vdW": -0.94, "RPBE": 0.51}}, "rise_of_the_top_from_the_clean_face_eV": {"rev-vdW-DF2": 0.68, "r²SCAN+rVV10": 0.68, "optB88-vdW": 0.6, "RPBE": 0.38, "range": "0.30 eV, 51% of their mean size (0.08 eV without RPBE)", "signs": "agree"}, "rates": {"about": "By transition-state theory, at kT/h over the highest in free energy of the top and the two sides, with no tunnelling, diffusion or count of equivalent paths. Where two fragments meet, a constant is per site, and is to be multiplied by both coverages. The adsorbate's atoms vibrate harmonically on a rigid slab, with imaginary modes and those under 50 cm⁻¹ raised to that, which understates the entropy of what is loosely bound. They leave out the layer's own vibrations and the entropy of its arrangements. The products apart have no energy here, so no rise to them is counted.", "°C": [200, 300, 400], "forward": {"rev-vdW-DF2_zero_point_change_to_the_top_eV": 0.02, "rev-vdW-DF2_prefactor_over_the_top_at_300_°C_per_s": "1.0e+12", "log10_rate_constant_per_s": {"rev-vdW-DF2": [9.6, 10.0, 10.3], "r²SCAN+rVV10": [9.3, 9.7, 10.1], "optB88-vdW": [9.0, 9.5, 9.9], "RPBE": [8.4, 9.0, 9.5], "range": [1.2, 1.0, 0.8], "range_without_RPBE": [0.6, 0.5, 0.4]}}, "from_the_gas": {"about": "Of an ideal gas that is trapped at every collision, and then either leaves or takes this step, on 15 sites a nm².", "collisions_per_site_and_s_at_10_Pa": [6200.0, 5600.0, 5200.0], "log10_chance_per_collision": {"rev-vdW-DF2": [-2.6, -2.8, -3.0], "r²SCAN+rVV10": [-2.8, -3.0, -3.2], "optB88-vdW": [-1.8, -2.2, -2.5], "RPBE": [-14.9, -13.0, -11.7], "range": [13.1, 10.8, 9.2], "range_without_RPBE": [1.0, 0.8, 0.7]}}}, "in_rev-vdW-DF2": {"apart": {"Ti(CH3)Cl3*": "Ti to 1 Si", "CH3*": "C to 1 Si"}, "along_the_path": {"before": {"eV_against_the_top_on_the_structures_mesh": -0.1, "parting_Ti1–C2_Å": 2.13, "bonded": "Ti to 1 Si"}, "top": {"eV_against_the_top_on_the_structures_mesh": 0.0, "parting_Ti1–C2_Å": 2.27, "bonded": "Ti to 1 Si; C to 1 Si"}, "after": {"eV_against_the_top_on_the_structures_mesh": -1.35, "parting_Ti1–C2_Å": 3.99, "bonded": "Ti to 2 Si; C to 1 Si"}}, "at_the_top": {"bonds_to_the_slab_Å": {"Ti1–Si(l)": [2.53], "C2–Si(l)": [2.26]}, "own_bonds_Å": {"Ti1–C2": 2.27, "C2–H3": 1.1, "C2–H4": 1.11, "C2–H5": 1.1, "Ti1–Cl6": 2.25, "Ti1–Cl7": 2.21, "Ti1–Cl8": 2.23}, "bader_charge_e": -0.33, "bader_charges_e": {"Ti1": 1.76, "C2": -0.52, "H3": 0.04, "H4": 0.03, "H5": 0.03, "Cl6": -0.59, "Cl7": -0.53, "Cl8": -0.55}, "work_function_eV": {"the_layer_alone": 5.03, "with_it": 5.37}, "wavenumbers_cm-1": "62i 27 36 50 53 67 106 126 140 181 213 264 352 384 410 452 624 671 1179 1345 1378 2857 2975 3048", "structure_Å": "Ti1 0.00 0.00 3.43; C2 1.85 -1.18 2.86; H3 2.83 -0.69 2.86; H4 1.62 -1.46 3.91; H5 1.90 -2.13 2.30; Cl6 -1.76 1.31 2.93; Cl7 1.20 1.33 4.72; Cl8 -1.04 -1.79 4.25; Si(l) 0.96 -0.10 1.08"}}, "notes": ["In RPBE the reactant lies above the free molecule at this structure, so barriers and rates from that state mean little there."], "doubts": ["Some of these results are doubtful; see the notes after them."], "notes_on_the_results": {"doubts": ["In rev-vdW-DF2 1 of 5 starts of Ti(CH3)Cl3* on the clean face didn't stay as they were. The lowest of those became TiCl3* + CH3*, 0.35 eV below the given state, which may be short-lived.", "The clean face's top moves an atom of the slab by 0.83 Å, so it doesn't simply lie on the face as that was cut."]}, "run_times": ["a search for a fragment's layers with the learned potential PET-MAD (102 atoms): 2,171 s on 16 vCPUs (AMD EPYC).", "anneals by molecular dynamics, and relaxations with a learned potential, and not DFT (84 atoms): 143 s on one shared H100.", "relaxations with a learned potential, and not DFT (84 atoms): 1 s on one shared H100.", "rev-vdW-DF2 relaxation of a slab in our DFT code, 2 runs (84 atoms): 62 to 68 s each on 16 vCPUs (AMD EPYC).", "rev-vdW-DF2 single point on a slab in our DFT code, with a search for lower electronic states, 4 runs (84 to 92 atoms): 19 to 542 s each on 16 vCPUs (AMD EPYC, Intel Xeon).", "a search for a fragment's poses with the learned potential PET-MAD (92 atoms): 939 s on 16 vCPUs (AMD EPYC).", "a search for a step's saddles with the learned potential PET-MAD (92 atoms): 1,560 s on 16 vCPUs (Intel Xeon).", "rev-vdW-DF2 search for a saddle and its ends in our DFT code, with the learned potential PET-MAD choosing the steps (92 atoms): 930 s on 16 vCPUs (AMD EPYC).", "r²SCAN+rVV10 single point on a slab in our DFT code, with a search for lower electronic states, 2 runs (84 to 92 atoms): 226 to 252 s each on 16 vCPUs (AMD EPYC, Intel Xeon).", "optB88-vdW single point on a slab in our DFT code, with a search for lower electronic states, 2 runs (84 to 92 atoms): 48 to 79 s each on 16 vCPUs (AMD EPYC, Intel Xeon).", "RPBE single point on a slab in our DFT code, with a search for lower electronic states, 2 runs (84 to 92 atoms): 47 to 54 s each on 16 vCPUs (AMD EPYC, Intel Xeon).", "rev-vdW-DF2 force constants of an adsorbate by finite differences in our DFT code, 2 runs (92 atoms): 647 to 1,129 s each on 16 vCPUs (Intel Xeon)."]}